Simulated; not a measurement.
{"formula": "SrHfF6", "space_group": "Cmme", "property": "elastic stiffness", "method": {"name": "r²SCAN, from the stresses under small strains with the atoms relaxed, at 0 K", "program": "dft", "known_error": "In our tests of r²SCAN on semiconductors and insulators without moments, the bulk modulus was typically 6% from the measured one (167 crystals), and the shear modulus 4%, mostly too high (57)."}, "notes": ["The values leave out spin–orbit coupling.", "The remaining notes are on the crystal's structure and ground state.", "The gap of a halide in r²SCAN is typically 25 to 35% too narrow, by our tests."], "caution": "Some of these results are doubtful; see the notes after them.", "structure": {"cell": {"a": 7.502, "b": 10.926, "c": 5.321}, "sites": [["Sr", "4g", 0, 0.25, 0.4527], ["Hf", "4a", 0.25, 0, 0], ["F", "8m", 0, 0.0756, 0.1535], ["F", "16o", 0.189, 0.1279, 0.7395]], "relaxed_in": "r²SCAN", "starting_structure": "a calculated one from the Open Quantum Materials Database"}, "values": {"bulk_modulus_GPa": null, "shear_modulus_GPa": null, "young_modulus_GPa": null, "poisson_ratio": null, "elastically_stable": null, "elastic_constants_GPa": null, "density_g_per_cm3": 5.79}, "ground_state": {"method": "r²SCAN", "program": "dft", "energy_above_hull_meV_per_atom": 0, "magnetic_order": "none"}, "notes_on_the_results": {"notes": ["Two cells with opposite strains lie on average 0.04 meV per atom lower than they would if their stress were linear in the strain, so the stresses give no reliable elastic constants. That happens where the structure is a shallow saddle at 0 K, so that a small strain of either sign tips its atoms off their places.", "A linear fit to the stresses all the same gives, in GPa, C₁₁ = 189, C₁₂ = 38.3, C₁₃ = 27.2, C₂₂ = 146, C₂₃ = 100, C₃₃ = 114, C₄₄ = 59.0, C₅₅ = 8.2, C₆₆ = 4.7 (atoms relaxed under strains of about 1%, x along a and y in the plane of a and b). Hill's mean of those gives a bulk modulus of 85.0 GPa and a shear modulus of 22.4 GPa. These numbers may be far off, and don't count as results."]}, "run_times": {"this_property": ["r²SCAN relaxation in a fixed cell for the elastic constants, 7 runs (16 atoms, 90 k-points): from 7 s (2 steps) to 20 s (8 steps) on 16 vCPUs (AMD EPYC), summing to 98 s."]}}